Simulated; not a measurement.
{"series": "MoCp2* + O* → Mo(Cp)* + cyclo[CH(O)CHCHCHCH]* (Cp is cyclopentadienyl, C5H5), on the clean faces of conductors", "what_changes": "the face", "about": "These values are gathered from the members' own records, and the series may have further members that aren't given here. A pair of members is compared in the methods that have both. The methods disagree on it if two put it in opposite orders, each by more than any stated margin, and it's otherwise too close to tell if one is within that margin. Signs are counted likewise. A percentage is null where the mean size is within the margin. Agreement between methods doesn't show that they're right.", "quantities": [{"quantity": "the reaction's energy, in eV", "methods_and_checks": ["Plane-wave PAW DFT. rev-vdW-DF2 made the structures and vibrations, from starts that learned potentials proposed, and r²SCAN+rVV10, optB88-vdW and RPBE are single points on those structures. optB88-vdW is close kin to rev-vdW-DF2, so their agreement shows little, and RPBE has no dispersion, so it binds large fragments too weakly. A star marks what is adsorbed. Each fragment is alone in its cell on a clean face, where a film that grows is crowded and rough. Energies are electronic, with no zero-point energy unless they say so. Against 9 binding energies of H, O and small molecules on Ru, Rh and Ir, derived from measurements, the mean absolute error was 0.33 eV (29% of the mean size) in rev-vdW-DF2, 0.49 (43%) in r²SCAN+rVV10, 0.33 (29%) in optB88-vdW and 0.29 (25%) in RPBE. In rev-vdW-DF2, all of them were too strong. RPBE's error is mostly that of NH₃ and two alkanes, which it binds too weakly or not at all. In rev-vdW-DF2, 7 differences between them of over 0.2 eV (0.61 on average) were 25% off, and 100% had the right sign. So rev-vdW-DF2 missed our pass mark (0.2 eV and 25%, with differences under 50% off and 85% right in sign). Trends between faces are barely tested. No measured case had a halogen, a precursor or a large ligand, or was on Mo or a compound. In all 26 whole reactions that were checked against tabulated enthalpies (of metal halides, carbonyls and RuO₄), all four methods put the way from the gaseous precursor to the film too far uphill, by a mean 1.6 to 1.9 eV a molecule (47% to 57% of the mean size). Their spread doesn't show this error, and how it's shared among the steps is unknown."], "members": [{"member": "Mo(110)", "note": "MoCp2* has a ring that lies on the slab, and holds its Mo by only one carbon, so it's well on the way to splitting. Mo(Cp)* has a ring that lies on the slab, and holds its Mo by only one carbon, so it's well on the way to splitting.", "rev-vdW-DF2": 1.54, "r²SCAN+rVV10": 1.64, "optB88-vdW": 1.59, "RPBE": 1.8}, {"member": "Mo(111)", "note": "MoCp2* has a ring that lies on the slab, and holds its Mo by only one carbon, so it's well on the way to splitting.", "rev-vdW-DF2": 0.78, "r²SCAN+rVV10": 0.83, "optB88-vdW": 0.69, "RPBE": 0.14}, {"member": "Mo(321)", "note": "MoCp2* has a ring that lies on the slab, and holds its Mo by only one carbon, so it's well on the way to splitting.", "rev-vdW-DF2": 1.38, "r²SCAN+rVV10": 1.56, "optB88-vdW": 1.42, "RPBE": 1.4}], "agreement": {"margin": 0.05, "all methods but RPBE": {"on_each_member's_sign": {"agree": 3, "disagree": 0}, "on_each_pair's_order": {"agree": 3, "disagree": 0}}, "all methods": {"on_each_member's_sign": {"agree": 3, "disagree": 0}, "on_each_pair's_order": {"agree": 3, "disagree": 0}}, "r²SCAN+rVV10 against rev-vdW-DF2": {"on_each_member's_sign": {"agree": 3, "disagree": 0}, "on_each_pair's_order": {"agree": 3, "disagree": 0}, "mean_difference": 0.11, "mean_absolute_difference_as_percent_of_the_mean_size": 8.9, "mean_absolute_difference_in_changes_between_members_as_percent_of_their_mean_size": 17.1}, "optB88-vdW against rev-vdW-DF2": {"on_each_member's_sign": {"agree": 3, "disagree": 0}, "on_each_pair's_order": {"agree": 3, "disagree": 0}, "mean_difference": 0.0, "mean_absolute_difference_as_percent_of_the_mean_size": 4.9, "mean_absolute_difference_in_changes_between_members_as_percent_of_their_mean_size": 18.4}, "RPBE against rev-vdW-DF2": {"on_each_member's_sign": {"agree": 3, "disagree": 0}, "on_each_pair's_order": {"agree": 3, "disagree": 0}, "mean_difference": -0.12, "mean_absolute_difference_as_percent_of_the_mean_size": 24.9, "mean_absolute_difference_in_changes_between_members_as_percent_of_their_mean_size": 118.4}}}, {"quantity": "the barrier, as the rise from the reactants to the highest of them, the top and the products, in eV", "methods_and_checks": ["Plane-wave PAW DFT. rev-vdW-DF2 made the structures and vibrations, from starts that learned potentials proposed, and r²SCAN+rVV10, optB88-vdW and RPBE are single points on those structures. optB88-vdW is close kin to rev-vdW-DF2, so their agreement shows little, and RPBE has no dispersion, so it binds large fragments too weakly. A star marks what is adsorbed. Each fragment is alone in its cell on a clean face, where a film that grows is crowded and rough. Energies are electronic, with no zero-point energy unless they say so. Against 15 barriers of small molecules on Ru, Rh, Ir and NiAl, derived from measurements (three are those of functionals that match molecular beams, one of them RPBE), the mean absolute error was 0.41 eV (46% of the mean size) in rev-vdW-DF2, 0.50 (55%) in r²SCAN+rVV10, 0.35 (39%) in optB88-vdW and 0.16 (18%) in RPBE. On average rev-vdW-DF2 put the 7 from the gas 0.56 eV (77%) too low, the 5 splittings on the surface 0.29 eV (31%) too low and the 3 recombinations 0.28 eV (22%) too high. In rev-vdW-DF2, 29 differences between them of over 0.2 eV (0.87 on average) were 58% off, and 86% had the right sign. So rev-vdW-DF2 missed our pass mark (0.2 eV and 25%, with differences under 50% off and 85% right in sign). RPBE met it. Trends between faces are barely tested. No measured case had a halogen, a precursor or a large ligand, or was on Mo or a silicide. In all 26 whole reactions that were checked against tabulated enthalpies (of metal halides, carbonyls and RuO₄), all four methods put the way from the gaseous precursor to the film too far uphill, by a mean 1.6 to 1.9 eV a molecule (47% to 57% of the mean size). Their spread doesn't show this error, and how it's shared among the steps is unknown."], "members": [{"member": "Mo(110)", "note": "On the lowest proposed path DFT couldn't converge this step's saddle, so the barrier is only an estimate, which may be too high or too low. MoCp2* has a ring that lies on the slab, and holds its Mo by only one carbon, so it's well on the way to splitting. Mo(Cp)* has a ring that lies on the slab, and holds its Mo by only one carbon, so it's well on the way to splitting.", "rev-vdW-DF2": 2.05, "r²SCAN+rVV10": 2.18, "optB88-vdW": 1.99, "RPBE": 1.92}, {"member": "Mo(111)", "note": "On the lowest proposed path DFT couldn't converge this step's saddle, so the barrier is only an estimate, which may be too high or too low. MoCp2* has a ring that lies on the slab, and holds its Mo by only one carbon, so it's well on the way to splitting.", "rev-vdW-DF2": 2.14, "r²SCAN+rVV10": 2.26, "optB88-vdW": 2.09, "RPBE": 2.22}, {"member": "Mo(321)", "note": "On the lowest proposed path DFT couldn't converge this step's saddle, so the barrier is only an estimate, which may be too high or too low. MoCp2* has a ring that lies on the slab, and holds its Mo by only one carbon, so it's well on the way to splitting. ", "r²SCAN+rVV10": 3.11, "optB88-vdW": 2.71, "RPBE": 2.83}]}]}